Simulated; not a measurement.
{"formula": "Ba2FeInO5", "space_group": "Cmc2_1", "property": "magnetic ordering temperature, exchange couplings and magnons", "method": {"name": "r²SCAN linear response, with a classical Monte Carlo", "program": "The DFT code and UppASD 6.0.2"}, "notes": ["The spins are turned slightly, with all the electrons free to relax, and the energy is mapped on E = −Σ J e·e over pairs of unit vectors, so a positive J favours parallel spins.", "The magnons are from linear spin-wave theory without anisotropy.", "The response leaves out the U with which the crystal was relaxed.", "The Curie–Weiss temperature is much rougher than an ordering temperature, and can have the wrong sign where couplings compete.", "A coupling's neighbours are the number of such pairs that an atom of its first site has, on average.", "With the same couplings, quantum spins S would have mean-field and Curie–Weiss temperatures (S + 1)/S times as large as these classical ones.", "An element's sites are numbered as they come in the structure.", "The remaining notes are on the crystal's structure and ground state.", "In our tests on oxides, the gap in r²SCAN with a U missed measured ones by 0.5 eV on average, and was about as often too wide as too narrow.", "r²SCAN+U can choose the wrong magnetic order, or give one to a crystal that really has none."], "caution": "Some of these results are doubtful; see the notes after them.", "structure": {"cell": {"a": 3.465, "b": 15.149, "c": 10.933}, "sites": [["Ba", "4a", 0, 0.1122, 0], ["Ba", "4a", 0, 0.1321, 0.3658], ["Fe", "4a", 0, 0.4435, 0.2332], ["In", "4a", 0, 0.212, 0.6562], ["O", "4a", 0, 0.0532, 0.6568], ["O", "4a", 0, 0.2914, 0.0313], ["O", "4a", 0, 0.3209, 0.2872], ["O", "4a", 0, 0.349, 0.678], ["O", "4a", 0, 0.4981, 0.3827]], "relaxed_in": "r²SCAN+U (U = 2.5 eV on Fe)", "starting_structure": "a calculated one from the Alexandria database"}, "values": {"neel_temperature_K": null, "mean_field_temperature_K": 442, "curie_weiss_temperature_K": -430, "model_keeps_the_order": true, "magnon_bandwidth_meV": 48, "fastest_magnon_speed_km_per_s": 25, "slowest_magnon_speed_km_per_s": 0.16, "mean_spins_with_what_they_induce_μB": {"Fe": 4.88}, "chief_couplings": [{"pair": "Fe–Fe", "distance_Å": 3.46, "neighbours": 2, "spins": "opposed", "J_meV": -55.4}, {"pair": "Fe–Fe", "distance_Å": 6.69, "neighbours": 4, "spins": "opposed", "J_meV": -0.4}, {"pair": "Fe–Fe", "distance_Å": 6.93, "neighbours": 2, "spins": "parallel", "J_meV": 0.6}, {"pair": "Fe–Fe", "distance_Å": 7.77, "neighbours": 4, "spins": "half opposed", "J_meV": -0.12}]}, "ground_state": {"method": "r²SCAN+U", "program": "dft", "energy_above_hull_meV_per_atom": 89, "magnetic_order": "antiferromagnetic"}, "notes_on_the_results": {"notes": ["In this calculation it is an insulator. The moments on O3 (0.20 μB) and O5 (0.31 μB) count as induced, and not as spins. Induced moments are by Hirshfeld's partitioning.", "All of one atom's couplings add up to: Fe +114 meV. In such a sum each counts as positive where it favours this order. The model fades them out between 7 and 14 Å, and each sum is of the faded ones, though the chief couplings are given whole. In the model, parallel spins lie 113 meV per spin above this order, with the structure held.", "This order isn't quite stable in the model, but cooling it in UppASD finds nothing that is lower by a thousandth of its energy.", "In a classical Monte Carlo (UppASD) it orders at 57 K, against 442 K in mean field. Its couplings of over a twentieth of the strongest join the spins only into chains. The Monte Carlo's figure then rests on what little holds the order together, and on the shape of the sample that was simulated, so it isn't given as a value. Whether and where the real crystal orders would also depend on quantum fluctuations and on the anisotropy, which is left out.", "The response is on a k-mesh of 40 points, with a smearing of 0.05 eV.", "For Cr, Mn, Fe and Ni, r²SCAN's couplings are usually too strong (judging by Alaei et al., arXiv:2504.15764). Classical spins order too low, which partly hides that in the temperature.", "The remaining notes are on the crystal's structure and ground state.", "The crystal lies 89 meV per atom above another structure of this formula, one built by analogy with a form of Ba₂InGaO₅, in space group Ima2."]}, "run_times": {"this_property": ["r²SCAN single point (36 atoms, 36 k-points, spin-polarised, light settings): 17 s on 16 vCPUs (AMD EPYC).", "r²SCAN single point with exchange couplings (36 atoms, 40 k-points, spin-polarised): 3.1 min on 16 vCPUs (AMD EPYC).", "UppASD, classical Heisenberg Monte Carlo temperature scan with the model's ground state and spin waves (4 spins and 152 couplings per cell, supercells of some thousands of spins): 71 s on 2 vCPUs (AMD EPYC).", "Together these used 56 vCPU-minutes."]}}